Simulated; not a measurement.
{"formula": "MgMn2Pt3", "space_group": "P4/mmm", "property": "magnetic ground state among collinear orders", "method": {"name": "r²SCAN", "program": "dft", "known_error": "On metals of V to Ni other than oxides and halides in our tests, it told rightly whether a magnet has a net moment or is an antiferromagnet in 82 of 96, made strong magnets' net moments 14% too large on average, and gave moments to 13 of 22 that have no magnetic order. Its competing phases and elements may have used any of our builds. Put on one zero, their energies agreed within 0.13 meV per atom in nine of ten, but about one magnetic run in fifty ended in another state."}, "notes": ["The moments are spins alone, and a site's is that within a sphere whose radius is about 0.4 of its atom's shortest bond.", "The values with spin–orbit coupling rest on a further run, with no atom moved and the spins started along c. All the others leave it out.", "Plain r²SCAN's moments in the antiferromagnetic metals that we tested were about right where the measured ones are large, but 1 to 2 μB too high where those are about 2 μB or less. Plain r²SCAN also gives moments, small or large, to many metals that have no magnetic order.", "r²SCAN's large moments on Mn made several metals' volumes over 5% too large in our tests."], "caution": "Some of these results are doubtful; see the notes after them.", "values": {"magnetic_order": "antiferromagnetic", "kind_of_order_is_decided_in_this_method": true, "net_moment_μB_per_formula_unit": 0.0, "site_moments_μB": {"Mn": [4.05, -4.05]}, "with_spin_orbit": {"sizes_of_spin_moments_μB": {"Mn": 4.04}}, "without_it_on_the_same_k_points": {"sizes_of_spin_moments_μB": {"Mn": 4.05}}, "list_of_orders": [{"order": "the ground state's order (spins opposed in all of the Mn–Mn pairs at 2.88 Å, none at 3.61 Å and none at 7.23 Å)", "energy_meV_per_magnetic_atom": -182}, {"order": "spins opposed in all of the Mn–Mn pairs at 2.88 Å, none at 3.61 Å and all at 7.23 Å", "energy_meV_per_magnetic_atom": -151}, {"order": "spins opposed in all of the Mn–Mn pairs at 2.88 Å, all at 3.61 Å and all at 7.23 Å", "energy_meV_per_magnetic_atom": -122}, {"order": "spins opposed in none of the Mn–Mn pairs at 2.88 Å, all at 3.61 Å and all at 7.23 Å", "energy_meV_per_magnetic_atom": -23}, {"order": "parallel spins", "energy_meV_per_magnetic_atom": 0}]}, "structure": {"cell": {"a": 2.88, "c": 10.839}, "sites": [["Mg", "1a", 0, 0, 0], ["Mn", "2g", 0, 0, 0.3334], ["Pt", "1d", 0.5, 0.5, 0.5], ["Pt", "2h", 0.5, 0.5, 0.1703]], "relaxed_in": "r²SCAN", "starting_structure": "a calculated one from the Alexandria database"}, "ground_state": {"method": "r²SCAN", "program": "dft", "energy_above_hull_meV_per_atom": 18}, "notes_on_the_results": {"notes": ["By their coarse meshes of k-points, the list's energies can be several meV off.", "Spins are opposed in all of the Mn–Mn pairs at 2.88 Å and in none at 3.61 Å. The spins form alternating (110) layers, 2.0 Å apart.", "This is the lowest state found from 20 collinear starts. The list's distances and energies, per Mn, are from rougher runs with fewer k-points, on one structure close to the final one. With the two compared states relaxed and with the full k-points, this state lies 140 meV per Mn below parallel spins. The list leaves out further states, from +2.2 up."]}}